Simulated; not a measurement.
{"formula": "Ra4TeSe3", "space_group": "Pmmm", "property": "relaxed structure and formation energy", "method": {"name": "r²SCAN+rVV10", "program": "dft", "known_error": "On compounds with a large volume per atom in our tests, it missed measured formation enthalpies by 0.06 eV per atom and volumes by 1.7% on average."}, "notes": ["A learned potential took the relaxation's first steps, and DFT finished it. No distortion of lower symmetry was looked for, except any that an order of spins or orbitals brings, so the crystal may be unstable against one.", "The values with spin–orbit coupling rest on a further run, with no atom moved. All the others leave it out.", "The hull is built from a list of measured and predicted phases of these elements, in the same method. Most of those were relaxed by a learned potential and then loosely by DFT, which in a few left the potential's cell as it was.", "A label such as Ra1 counts that element's sites, in the structure's order.", "The formation energy is relative to bcc Ra, trigonal Te and trigonal Se.", "Our list of phases has no other structure of this formula, so none was compared.", "Nearly all the compounds of Ra from which the hull is built are copies of like elements' compounds, so a missing competing phase is likelier than usual.", "Radium has no stable isotope, so this crystal is radioactive.", "The gap in r²SCAN+rVV10 is typically 20 to 30% too narrow, by our tests.", "With spin–orbit coupling a gap in r²SCAN+rVV10 is usually too narrow, so it needn't be nearer the real one than the gap without."], "values": {"formation_energy_eV_per_atom": -2.169, "energy_above_hull_meV_per_atom": 18, "cohesive_energy_eV_per_atom": 4.33, "band_gap_eV": 2.34, "gap_is_direct": true, "least_direct_gap_eV": 2.34, "density_g_per_cm3": 6.38, "volume_Å3_per_atom": 41.3, "magnetic_order": "none", "formation_energy_with_spin_orbit_eV_per_atom": -2.169, "band_gap_with_spin_orbit_eV": 2.11, "least_direct_gap_with_spin_orbit_eV": 2.11, "dimensions_of_bonding": 3, "is_polar": false, "nearest_neighbours_Å": {"Ra–Se": 3.37, "Ra–Te": 3.46}, "neighbours": {"Ra1": "2 Te at 3.46 Å and 4 Se at 3.47 Å [RaTe₂Se₄ octahedron]", "Ra2": "6 Se (4 at 3.43 and 2 at 3.46 Å) [RaSe₆ octahedron]", "Ra3": "4 Se (2 at 3.37 and 2 at 3.46 Å) and 2 Te at 3.54 Å [RaSe₄Te₂ octahedron]", "Te": "6 Ra (2 at 3.46 and 4 at 3.54 Å)", "Se1": "6 Ra (4 at 3.37 and 2 at 3.46 Å)", "Se2": "6 Ra (2 at 3.43, 2 at 3.46 and 2 at 3.47 Å)"}, "lowest_mixture_of_other_formulas": [{"formula": "RaSe", "space_group": "Fm-3m", "share_of_atoms": 0.75, "formation_energy_eV_per_atom": -2.251, "structure_is_by_analogy": true}, {"formula": "RaTe", "space_group": "Fm-3m", "share_of_atoms": 0.25, "formation_energy_eV_per_atom": -1.994, "structure_is_by_analogy": true}], "energy_above_that_mixture_meV_per_atom": 18}, "structure": {"cell": {"a": 4.878, "b": 6.926, "c": 9.782}, "sites": [["Ra", "1a", 0, 0, 0], ["Ra", "1c", 0, 0, 0.5], ["Ra", "2t", 0.5, 0.5, 0.2624], ["Te", "1e", 0, 0.5, 0], ["Se", "1g", 0, 0.5, 0.5], ["Se", "2s", 0.5, 0, 0.253]], "relaxed_in": "r²SCAN+rVV10", "before_relaxation": {"source": "a guess, made by putting other elements into another crystal's structure, with its cell estimated from like compounds, by learned potentials and a fit to DFT's volumes", "space_group": "Pmmm", "cell": {"a": 4.934, "b": 7.001, "c": 9.874}, "sites": [["Ra", "1a", 0, 0, 0], ["Ra", "1c", 0, 0, 0.5], ["Ra", "2t", 0.5, 0.5, 0.2608], ["Te", "1e", 0, 0.5, 0], ["Se", "1g", 0, 0.5, 0.5], ["Se", "2s", 0.5, 0, 0.2534]]}}, "notes_on_the_results": {"notes": ["Through their 2 Te and 4 Se, Ra1 and Ra3 each share edges with 12 Ra, and corners with 6 Ra (Ra–Se/Te–Ra 177 to 180°). Through its 6 Se, Ra2 shares edges with 12 Ra, and corners with 6 Ra (Ra–Se–Ra 179 to 180°).", "The relaxed crystal is itself among the listed phases, one built by analogy with a form of Ba₄TeSe₃.", "No moments survive from a start with parallel spins.", "The band gap is direct, at Γ. The conduction bands are as low at the zone-boundary point k = (0.5, 0, 0), to within 0.01 eV. Here k is in the reciprocal axes of the conventional cell."]}, "run_times": {"relaxation_and_ground_state": ["The learned potential PET-MAD, first guess at the structure, which DFT may not use (8 atoms): 13 s on 4 vCPUs (Intel Xeon).", "r²SCAN+rVV10 single point, 2 runs (8 atoms): 16 s (16 k-points) and 1.9 min (36 k-points, spin-polarised) on 4 vCPUs (Intel Xeon).", "r²SCAN+rVV10 relaxation (8 atoms, 36 k-points, 6 steps): 84 s on 4 vCPUs (Intel Xeon).", "r²SCAN+rVV10 relaxation (8 atoms, 120 k-points, 3 steps): 25 s on 16 vCPUs (Intel Xeon).", "r²SCAN+rVV10 single point with band energies (8 atoms, 36 k-points, bands at 54 k-points): 21 s on 16 vCPUs (Intel Xeon).", "r²SCAN+rVV10 single point with band energies (8 atoms, 36 k-points, bands at 18 k-points): 30 s on 4 vCPUs (Intel Xeon).", "r²SCAN+rVV10+SOC single point with band energies, 2 runs (8 atoms, 16 k-points): 40 s (bands at 13 k-points) and 9.8 min (with a search for the band edges over many further k-points) on 16 vCPUs (Intel Xeon).", "Together these used 3.3 vCPU-hours."]}}